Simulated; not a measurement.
{"formula": "Li3Lu(BO3)2", "space_group": "P2_1/c", "property": "electric field gradients and quadrupole couplings", "method": {"name": "r²SCAN", "program": "dft", "known_error": "In our tests on 74 crystals, 83 quadrupole couplings of various elements lay typically 10% from the measured ones, and within 25% four times in five, though small ones can be far off."}, "notes": ["The gradients are for atoms at rest. Vzz is the tensor's principal value of largest size. A coupling is the size of eQVzz/h, for the isotope's tabulated quadrupole moment Q (Stone, IAEA, INDC(NDS)-0833, 2021). A site's number counts its element's sites in the structure's order.", "Spin–orbit coupling is left out, which can move the gradients at and beside Lu. In our tests it moved some heavy elements' by next to nothing, and Bi's in Bi₂Se₃ by over half.", "The remaining notes are on the crystal's structure and ground state.", "The gap in r²SCAN is typically 20 to 30% too narrow, by our tests."], "caution": "Some of these results are doubtful; see the notes after them.", "values": {"sites": {"Li1": {"Vzz_1e21_V_per_m2": 0.34, "asymmetry": 0.42, "isotope": "7Li", "quadrupole_coupling_size_MHz": 0.326, "highest_NQR_line_MHz": 0.168}, "Li2": {"Vzz_1e21_V_per_m2": 0.134, "asymmetry": 0.78, "isotope": "7Li", "quadrupole_coupling_size_MHz": 0.13, "highest_NQR_line_MHz": 0.071}, "Lu": {"Vzz_1e21_V_per_m2": -16.1, "asymmetry": 0.64, "isotope": "175Lu", "quadrupole_coupling_size_MHz": 1356, "highest_NQR_line_MHz": 278}, "B": {"Vzz_1e21_V_per_m2": 2.76, "asymmetry": 0.03, "Vzz_axis": "at 89° to its shortest bond (to O)", "isotope": "11B", "quadrupole_coupling_size_MHz": 2.71, "highest_NQR_line_MHz": 1.36}, "O1": {"Vzz_1e21_V_per_m2": -5.41, "asymmetry": 0.93, "isotope": "17O", "quadrupole_coupling_size_MHz": 3.35, "highest_NQR_line_MHz": 0.896}, "O2": {"Vzz_1e21_V_per_m2": -5.84, "asymmetry": 0.89, "isotope": "17O", "quadrupole_coupling_size_MHz": 3.62, "highest_NQR_line_MHz": 0.974}, "O3": {"Vzz_1e21_V_per_m2": -6.01, "asymmetry": 0.78, "isotope": "17O", "quadrupole_coupling_size_MHz": 3.72, "highest_NQR_line_MHz": 1.02}}}, "structure": {"cell": {"a": 4.788, "b": 6.111, "c": 9.512, "beta": 118.99}, "sites": [["Li", "2a", 0, 0, 0], ["Li", "4e", 0.3137, 0.2488, 0.7953], ["Lu", "2c", 0, 0, 0.5], ["B", "4e", 0.3903, 0.684, 0.3772], ["O", "4e", 0.1162, 0.7255, 0.3852], ["O", "4e", 0.3181, 0.2446, 0.9954], ["O", "4e", 0.3834, 0.578, 0.247]], "relaxed_in": "r²SCAN", "starting_structure": "a guess, made by putting other elements into another crystal's structure, and relaxing or resizing it with learned potentials"}, "ground_state": {"method": "r²SCAN", "program": "dft", "energy_above_hull_meV_per_atom": 7, "magnetic_order": "none"}, "notes_on_the_results": {"notes": ["Among the atoms of B, Vzz lies along 2 different directions.", "By Löwdin's projections, B's p orbital along the axis of Vzz holds 0.54 electrons, and the two across it 0.65 each on average. These counts move charge from anions to cations, so they compare only between sites with like neighbours, and to about 0.03 electron. In our tests an imbalance of under 0.2 electron followed the gradient poorly.", "Where the asymmetry is near 1, Vzz's sign and axis say little."]}, "run_times": {"this_property": ["r²SCAN single point with electric field gradients (24 atoms, 144 k-points): 10 s on 16 vCPUs (Intel Xeon).", "r²SCAN single point (24 atoms, 144 k-points): 14 s on 16 vCPUs (Intel Xeon).", "Together these used 6.4 vCPU-minutes."]}}